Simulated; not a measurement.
{"formula": "Zr3NiRhPdAl3", "space_group": "P-6", "property": "Bader charges", "method": {"name": "r²SCAN, with Bader's analysis of the density", "program": "our DFT code", "known_error": "In our tests on over 100 crystals, our DFT code's and VASP's mean charges of an element differed by 0.01 e in the median, and by about 0.3 e at most, in perchlorates, where our DFT code's match a calculation with all the electrons."}, "notes": ["A Bader charge is not an oxidation state: in a salt it's usually smaller, and in an alloy it also counts how the atoms share the space.", "Our own script averages the atoms' charges, and gives any maximum of the density on a bond between two like atoms of a non-metal or metalloid to those atoms.", "Electrons between the atoms, as in an electride, count as an atom's unless the density has a maximum there."], "values": {"mean_charges_e": {"Zr": 1.57, "Ni": -2.95, "Rh": -2.47, "Pd": -2.21, "Al": 0.97}, "mean_basin_volumes_Å3": {"Zr": 14.2, "Ni": 24.6, "Rh": 25.4, "Pd": 25.4, "Al": 11.4}}, "structure": {"cell": {"a": 7.152, "c": 3.432}, "sites": [["Zr", "3j", 0.0091, 0.4053, 0], ["Ni", "1a", 0, 0, 0], ["Rh", "1d", "1/3", "2/3", 0.5], ["Pd", "1f", "2/3", "1/3", 0.5], ["Al", "3k", 0.2468, 0.2442, 0.5]], "relaxed_in": "r²SCAN", "starting_structure": "a calculated one from the Open Quantum Materials Database"}, "ground_state": {"method": "r²SCAN", "program": "our DFT code", "energy_above_hull_meV_per_atom": 0, "magnetic_order": "none"}, "run_times": {"this_property": ["Our DFT code, r²SCAN single point with Bader charges (9 atoms, 686 k-points): 38 s on 4 vCPUs (AMD EPYC)."]}}